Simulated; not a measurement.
{"formula": "C18H10F4I2OS", "space_group": "P-1", "property": "electric field gradients and quadrupole couplings", "method": {"name": "r²SCAN+rVV10", "program": "dft", "known_error": "In our tests on 74 crystals, 83 quadrupole couplings of various elements lay typically 10% from the measured ones, and within 25% four times in five, though small ones can be far off."}, "notes": ["The gradients are for atoms at rest. Vzz is the tensor's principal value of largest size. A coupling is the size of eQVzz/h, for the isotope's tabulated quadrupole moment Q (Stone, IAEA, INDC(NDS)-0833, 2021). A site's number counts its element's sites in the structure's order.", "Spin–orbit coupling is left out, which can move the gradients at and beside I. In our tests it moved some heavy elements' by next to nothing, and Bi's in Bi₂Se₃ by over half.", "Our tests had no ²H. Where water or a CH₃, NH₃ or NH₄ group turns, a measured coupling is an average, and can be far smaller.", "The remaining notes are on the crystal's structure and ground state.", "In a crystal of molecules, the gap in r²SCAN+rVV10 was typically 35 to 45% narrower than by G₀W₀ in our tests."], "caution": "Some of these results are doubtful; see the notes after them.", "structure": {"cell": {"a": 10.251, "b": 9.964, "c": 10.745, "alpha": 113.77, "beta": 108.34, "gamma": 99.99}, "sites": [["C", "2i", 0.0074, 0.2499, 0.2898], ["C", "2i", 0.0131, 0.1064, 0.2768], ["C", "2i", 0.0764, 0.9752, 0.6835], ["C", "2i", 0.0904, 0.6894, 0.6606], ["C", "2i", 0.1739, 0.9155, 0.6342], ["C", "2i", 0.181, 0.7738, 0.6251], ["C", "2i", 0.2142, 0.4618, 0.9684], ["C", "2i", 0.241, 0.4109, 0.0736], ["C", "2i", 0.2643, 0.911, 0.1061], ["C", "2i", 0.3322, 0.935, 0.2513], ["C", "2i", 0.3284, 0.5778, -0.0116], ["C", "2i", 0.3299, 0.0064, 0.061], ["C", "2i", 0.3751, 0.4777, 0.1977], ["C", "2i", 0.4632, 0.6435, 0.1107], ["C", "2i", 0.4652, 0.056, 0.3526], ["C", "2i", 0.4707, 0.8506, 0.694], ["C", "2i", 0.4634, 0.1266, 0.161], ["C", "2i", 0.4883, 0.5953, 0.218], ["H", "2i", 0.0706, 0.0861, 0.6922], ["H", "2i", 0.0783, 0.3144, 0.2612], ["H", "2i", 0.0873, 0.0577, 0.2355], ["H", "2i", 0.097, 0.5785, 0.6511], ["H", "2i", 0.1599, 0.8175, 0.0274], ["H", "2i", 0.2445, 0.9787, 0.6042], ["H", "2i", 0.2822, 0.8605, 0.2868], ["H", "2i", 0.2771, -0.0126, 0.9477], ["H", "2i", 0.4853, 0.7991, 0.8737], ["H", "2i", 0.4807, 0.9182, 0.5321], ["O", "2i", 0.2755, 0.6925, 0.4117], ["S", "2i", 0.3029, 0.6909, 0.5574], ["I", "2i", 0.006, 0.383, 0.7965], ["I", "2i", 0.3116, 0.3011, 0.5951], ["F", "2i", 0.1359, 0.2975, 0.0589], ["F", "2i", 0.31, 0.6308, 0.8901], ["F", "2i", 0.3925, 0.4284, 0.2981], ["F", "2i", 0.4317, 0.2448, 0.8766]], "relaxed_in": "r²SCAN+rVV10", "starting_structure": "a measured one from the Crystallography Open Database"}, "values": {"sites": {"C1": {"Vzz_1e21_V_per_m2": 3.14, "asymmetry": 0.04}, "C2": {"Vzz_1e21_V_per_m2": 3.36, "asymmetry": 0.04}, "C3": {"Vzz_1e21_V_per_m2": 3.19, "asymmetry": 0.01}, "C4": {"Vzz_1e21_V_per_m2": 3.18, "asymmetry": 0.12}, "C5": {"Vzz_1e21_V_per_m2": 3.14, "asymmetry": 0.13}, "C6": {"Vzz_1e21_V_per_m2": -2.36, "asymmetry": 0.3}, "C7": {"Vzz_1e21_V_per_m2": -1.53, "asymmetry": 0.55}, "C8": {"Vzz_1e21_V_per_m2": 4.04, "asymmetry": 0.52}, "C9": {"Vzz_1e21_V_per_m2": 3.12, "asymmetry": 0.09}, "C10": {"Vzz_1e21_V_per_m2": 3.06, "asymmetry": 0.07}, "C11": {"Vzz_1e21_V_per_m2": 4.12, "asymmetry": 0.5}, "C12": {"Vzz_1e21_V_per_m2": 3.06, "asymmetry": 0.06}, "C13": {"Vzz_1e21_V_per_m2": 3.81, "asymmetry": 0.59}, "C14": {"Vzz_1e21_V_per_m2": 4.01, "asymmetry": 0.54}, "C15": {"Vzz_1e21_V_per_m2": 2.96, "asymmetry": 0.16}, "C16": {"Vzz_1e21_V_per_m2": -2.4, "asymmetry": 0.32}, "C17": {"Vzz_1e21_V_per_m2": 2.82, "asymmetry": 0.16}, "C18": {"Vzz_1e21_V_per_m2": 1.69, "asymmetry": 0.94}, "H1": {"Vzz_1e21_V_per_m2": 2.84, "asymmetry": 0.05, "isotope": "2H", "quadrupole_coupling_size_MHz": 0.196, "highest_NQR_line_MHz": 0.15}, "H2": {"Vzz_1e21_V_per_m2": 2.85, "asymmetry": 0.06, "isotope": "2H", "quadrupole_coupling_size_MHz": 0.197, "highest_NQR_line_MHz": 0.15}, "H3": {"Vzz_1e21_V_per_m2": 2.82, "asymmetry": 0.05, "isotope": "2H", "quadrupole_coupling_size_MHz": 0.195, "highest_NQR_line_MHz": 0.149}, "H4": {"Vzz_1e21_V_per_m2": 2.82, "asymmetry": 0.06, "isotope": "2H", "quadrupole_coupling_size_MHz": 0.195, "highest_NQR_line_MHz": 0.149}, "H5": {"Vzz_1e21_V_per_m2": 2.85, "asymmetry": 0.05, "isotope": "2H", "quadrupole_coupling_size_MHz": 0.197, "highest_NQR_line_MHz": 0.15}, "H6": {"Vzz_1e21_V_per_m2": 2.83, "asymmetry": 0.06, "isotope": "2H", "quadrupole_coupling_size_MHz": 0.196, "highest_NQR_line_MHz": 0.15}, "H7": {"Vzz_1e21_V_per_m2": 2.81, "asymmetry": 0.06, "isotope": "2H", "quadrupole_coupling_size_MHz": 0.194, "highest_NQR_line_MHz": 0.149}, "H8": {"Vzz_1e21_V_per_m2": 2.87, "asymmetry": 0.06, "isotope": "2H", "quadrupole_coupling_size_MHz": 0.198, "highest_NQR_line_MHz": 0.152}, "H9": {"Vzz_1e21_V_per_m2": 2.84, "asymmetry": 0.07, "isotope": "2H", "quadrupole_coupling_size_MHz": 0.196, "highest_NQR_line_MHz": 0.151}, "H10": {"Vzz_1e21_V_per_m2": 2.88, "asymmetry": 0.05, "isotope": "2H", "quadrupole_coupling_size_MHz": 0.199, "highest_NQR_line_MHz": 0.152}, "O": {"Vzz_1e21_V_per_m2": 16.5, "asymmetry": 0.3, "isotope": "17O", "quadrupole_coupling_size_MHz": 10.2, "highest_NQR_line_MHz": 3.02}, "S": {"Vzz_1e21_V_per_m2": -19.3, "asymmetry": 0.28, "isotope": "33S", "quadrupole_coupling_size_MHz": 32.4, "highest_NQR_line_MHz": 16.4}, "I1": {"Vzz_1e21_V_per_m2": 130, "asymmetry": 0.08, "Vzz_axis": "towards a neighbouring C", "isotope": "127I", "quadrupole_coupling_size_MHz": 2162, "highest_NQR_line_MHz": 648}, "I2": {"Vzz_1e21_V_per_m2": 126, "asymmetry": 0.09, "Vzz_axis": "towards a neighbouring C", "isotope": "127I", "quadrupole_coupling_size_MHz": 2100, "highest_NQR_line_MHz": 629}, "F1": {"Vzz_1e21_V_per_m2": 28.4, "asymmetry": 0.14}, "F2": {"Vzz_1e21_V_per_m2": 28.4, "asymmetry": 0.13}, "F3": {"Vzz_1e21_V_per_m2": 28.6, "asymmetry": 0.14}, "F4": {"Vzz_1e21_V_per_m2": 28.4, "asymmetry": 0.15}}}, "ground_state": {"method": "r²SCAN+rVV10", "program": "dft", "energy_above_hull_meV_per_atom": 320, "magnetic_order": "none"}, "notes_on_the_results": {"notes": ["By Löwdin's projections, I1's p orbital along the axis of Vzz holds 0.98 electrons, and the two across it 1.93 each on average; I2's p orbital along the axis of Vzz holds 1.01 electrons, and the two across it 1.94 each on average. These counts move charge from anions to cations, so they compare only between sites with like neighbours, and to about 0.03 electron. In our tests such counts followed large changes of a gradient, but not always those of about 10%.", "Where the asymmetry is near 1, Vzz's sign and axis say little.", "The remaining notes are on the crystal's structure and ground state.", "Its volume ends 8% smaller than in the measured structure from which it began. The calculation leaves out thermal and zero-point expansion."]}, "run_times": {"this_property": ["r²SCAN+rVV10 single point with electric field gradients (72 atoms, 48 k-points): 50 s on 16 vCPUs (Intel Xeon).", "r²SCAN+rVV10 single point (72 atoms, 48 k-points): 91 s on 16 vCPUs (Intel Xeon).", "Together these used 38 vCPU-minutes."]}}